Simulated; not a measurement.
{"formula": "BaMg2Cl6", "space_group": "P-31m", "property": "electric field gradients and quadrupole couplings", "method": {"name": "r²SCAN+rVV10", "program": "dft", "known_error": "In our tests on 74 crystals, 83 quadrupole couplings of various elements lay typically 10% from the measured ones, and within 25% four times in five, though small ones can be far off."}, "notes": ["The gradients are for atoms at rest. Vzz is the tensor's principal value of largest size. A coupling is the size of eQVzz/h, for the isotope's tabulated quadrupole moment Q (Stone, IAEA, INDC(NDS)-0833, 2021).", "The remaining notes are on the crystal's structure and ground state.", "The gap of a halide in r²SCAN+rVV10 is typically 25 to 35% too narrow, by our tests."], "structure": {"cell": {"a": 6.508, "c": 6.582}, "sites": [["Ba", "1a", 0, 0, 0], ["Mg", "2d", "1/3", "2/3", 0.5], ["Cl", "6k", 0.3734, 0, 0.2832]], "relaxed_in": "r²SCAN+rVV10", "starting_structure": "a calculated one from the Alexandria database"}, "values": {"sites": {"Ba": {"Vzz_1e21_V_per_m2": -3.9, "asymmetry": 0.0, "isotope": "137Ba", "quadrupole_coupling_size_MHz": 22.2, "highest_NQR_line_MHz": 11.1}, "Mg": {"Vzz_1e21_V_per_m2": 0.0}, "Cl": {"Vzz_1e21_V_per_m2": -4.97, "asymmetry": 0.11, "Vzz_axis": "at 86° to its shortest bond (to Mg)", "isotope": "35Cl", "quadrupole_coupling_size_MHz": 9.82, "highest_NQR_line_MHz": 4.92}}}, "ground_state": {"method": "r²SCAN+rVV10", "program": "dft", "energy_above_hull_meV_per_atom": 35, "magnetic_order": "none"}, "notes_on_the_results": {"notes": ["Among the atoms of Cl, Vzz lies along 3 different directions.", "By Löwdin's projections, Cl's p orbital along the axis of Vzz holds 1.94 electrons, and the two across it 1.88 each on average. These counts move charge from anions to cations, so they compare only between sites with like neighbours, and to about 0.03 electron. In our tests an imbalance of under 0.2 electron followed the gradient poorly.", "At Mg, Vzz is under 0.005 in size, and is counted as zero."]}, "run_times": {"this_property": ["r²SCAN+rVV10 single point with electric field gradients (9 atoms, 192 k-points): 17 s on 4 vCPUs (Intel Xeon).", "r²SCAN+rVV10 single point (9 atoms, 192 k-points): 21 s on 4 vCPUs (Intel Xeon).", "Together these used 2.5 vCPU-minutes."]}}